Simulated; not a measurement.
{"formula": "Li(H2SeO3)(HSeO3)", "space_group": "Pc", "property": "relaxed structure and ground state", "method": {"name": "PBE+D3", "program": "dft", "in_general": "The crystal is relaxed with density functional theory in a plane-wave PAW code, using PBE+D3, with spin. That is PBE, a GGA functional, with the D3(BJ) correction for dispersion forces. DFT starts from a learned potential's guess (PET-MAD or PET-OMat) where that lies near the starting structure, and from the starting structure too where the guess goes far. A few collinear magnetic orders are tried wherever a moment survives, and the relaxation keeps the starting symmetry unless such an order lowers it. All this is at 0 K, for perfectly ordered crystals, without zero-point energy, spin–orbit coupling or a Hubbard U."}, "structure": {"cell": {"a": 5.467, "b": 7.907, "c": 7.087, "beta": 122.31}, "sites": [["Li", "2a", 0, 0.2418, 0], ["H", "2a", 0.0143, 0.3918, 0.6107], ["H", "2a", 0.5069, 0.2304, 0.5554], ["H", "2a", 0.9094, 0.1449, 0.335], ["Se", "2a", 0.3374, 0.1013, 0.776], ["Se", "2a", 0.6156, 0.3933, 0.2286], ["O", "2a", 0.0801, 0.0244, 0.5214], ["O", "2a", 0.1807, 0.2774, 0.8069], ["O", "2a", 0.4134, 0.2911, 0.3045], ["O", "2a", 0.5894, 0.2028, 0.7179], ["O", "2a", 0.8076, 0.2247, 0.1956], ["O", "2a", 0.9032, 0.4812, 0.4835]], "relaxed_in": "PBE+D3", "starting_structure": "a measured one, of the deuterated compound, from the Crystallography Open Database", "before_relaxation": {"space_group": "Pc", "cell": {"a": 5.447, "b": 7.903, "c": 7.148, "beta": 122.41}, "sites": [["Li", "2a", 0, 0.2433, 0], ["H", "2a", 0.0133, 0.3876, 0.6077], ["H", "2a", 0.4988, 0.2275, 0.5542], ["H", "2a", 0.9005, 0.1484, 0.3247], ["Se", "2a", 0.3295, 0.1008, 0.7674], ["Se", "2a", 0.6189, 0.3946, 0.2291], ["O", "2a", 0.0779, 0.0248, 0.519], ["O", "2a", 0.1717, 0.2737, 0.7975], ["O", "2a", 0.4168, 0.2912, 0.299], ["O", "2a", 0.5755, 0.2012, 0.7121], ["O", "2a", 0.8042, 0.2299, 0.1921], ["O", "2a", 0.9005, 0.4781, 0.4757]]}}, "values": {"volume_Å3_per_atom": 10.79, "density_g_per_cm3": 3.39, "formation_energy_eV_per_atom": -1.099, "band_gap_eV": 4.3, "least_direct_gap_eV": 4.39, "magnetic_order": "none"}, "measured": ["Measured at an unlisted temperature: a = 5.447 Å, b = 7.903 Å, c = 7.148 Å and β = 122.41° (Liminga and Tellgren, Acta Crystallographica B 38, 1551, 1982; COD 2107041). That crystal had deuterium in place of hydrogen. The relaxed volume is 0.3% smaller. In the measured cell, the relaxed fractional coordinates put every atom within 0.06 Å of its measured place."], "notes_on_the_results": {"notes": ["Relaxed Li(H₂SeO₃)(HSeO₃): space group Pc, 24 atoms in the primitive cell, 10.79 Å³ per atom, 3.39 g/cm³", "Neighbours: Li has 6 O at 2.08 to 2.24 Å [LiO₆ octahedron, angles 85 to 93°]. H1 and H3 have 1 O at 1.05 Å, and face 1 O at 1.49 Å (O–H···O 172 to 175°). H2 has 1 O at 1.01 Å, and faces 1 O at 1.64 Å (O–H···O 172°). Se1 and Se2 have 3 O at 1.67 to 1.82 Å [SeO₃ trigonal pyramid]. O1, O2 and O3 have 1 H at 1.49 to 1.64 Å on another atom, 1 Se at 1.67 to 1.71 Å and 1 Li at 2.09 to 2.17 Å. O4, O5 and O6 have 1 H at 1.01 to 1.05 Å, 1 Se at 1.78 to 1.82 Å and 1 Li at 2.08 to 2.24 Å.", "Formation energy: −1.099 eV per atom, from bcc Li (space group Im-3m), H₂ molecules, trigonal Se (space group P3_121) and O₂ molecules.", "Magnetism: no moments survive from a start with parallel spins.", "Band gap (PBE+D3): 4.30 eV, indirect, from the zone-boundary point k = (0.5, 0, 0) to the zone-boundary point k = (0.5, 0.5, 0). The least direct gap is 4.39 eV, at the zone-boundary point k = (0.5, 0, 0). Here k is in the reciprocal axes of the conventional cell."]}, "run_times": {"this_calculation": ["The learned potential PET-MAD, first guess at the structure, which DFT may not use (24 atoms): 11 s on 4 vCPUs (Intel Xeon).", "PBE+D3 single point, 2 runs (24 atoms): 16 s (40 k-points, spin-polarised) and 20 s (144 k-points) on 4 vCPUs (AMD EPYC).", "PBE+D3 relaxation (24 atoms, 40 k-points, 8 steps): 16 s on 16 vCPUs (Intel Xeon).", "PBE+D3 single point with band energies, 3 runs (24 atoms, 40 k-points): from 7 s (bands at 52 k-points) to 13 s (bands at 50 k-points) on 16 vCPUs, summing to 30 s.", "s-dftd3, D3 dispersion energies at several volumes (24 atoms): 1 s on 4 vCPUs (Intel Xeon).", "Together these used 15 vCPU-minutes."]}}